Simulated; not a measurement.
{"material": "amorphous Si₇₅K₂₅ oxide", "nominal_atomic_percent": {"K": 9.52, "O": 61.9, "Si": 28.57}, "how_its_cells_were_made": "The learned potential PET-MAD-S 1.6 cooled 6 melts of about 101 atoms (starting temperature 4100 to 4300 K) at 90 to 95 K/ps, with its pressure corrected to DFT's, to 45% of their starting temperature, and then to 300 K in a few ps. VASP, in r²SCAN+rVV10 without spin, then relaxed each glass's atoms and volume at 0 K. Springs kept the hot anions from pairing. So fast a quench leaves more disorder than a real glass has, and the composition may really crystallise or unmix.", "cell": "Number 4 of 6. One cell's values scatter about the glass's.", "atoms_in_the_cell": {"K": 8, "O": 60, "Si": 28}, "structure": {"method": "A learned potential's quench, last relaxed in r²SCAN+rVV10 by our DFT code.", "cubic_cell_side_angstrom": 11.718, "positions_angstrom": {"K": [[5.13, 10.53, 10.19], [6.7, 2.74, 9.83], [1.6, 7.55, 1.34], [8.97, 6.79, 3.02], [4.65, 5.17, 7.63], [10.26, 4.05, 0.02], [0.97, 5.72, 6.76], [3.78, 4.09, 11.61]], "O": [[6.12, 10.41, 5.62], [2.19, 11.44, 7.91], [4.63, 0.2, 7.16], [3.92, 9.45, 7.97], [5.3, 8.05, 4.82], [4.69, 7.81, 9.8], [10.04, 8.64, 5.75], [9.09, 0.36, 8.48], [7.56, 9.78, 1.2], [2.78, 6.96, 8.05], [8.35, 2.16, 4.07], [6.35, 5.8, 5.46], [9.51, 6.17, 10.13], [7.83, 10.41, 10.3], [8.37, 11.48, 3.07], [3.13, 10.45, 5.64], [9.02, 5.71, 5.38], [6.76, 11.03, 8.1], [2.19, 0.94, 0.31], [7.49, 8.27, 6.31], [2.31, 8.88, 9.92], [8.97, 9.58, 8.02], [11.16, 10.16, 3.98], [7.35, 3.61, 6.08], [2.64, 3.35, 3.48], [5.56, 5.22, 10.09], [7.53, 9.12, 3.81], [9.28, 8.53, 11.42], [5.97, 6.58, 2.78], [3.83, 0.89, 4.18], [3.15, 10.31, 3.07], [0.47, 11.43, 1.93], [10.66, 0.99, 3.72], [7.78, 5.33, 7.84], [3.78, 6.24, 1.17], [4.89, 3.27, 4.19], [11.61, 8.0, 10.48], [5.79, 10.79, 2.81], [4.61, 1.46, 10.93], [6.98, 1.09, 6.13], [10.71, 6.51, 0.77], [9.39, 1.73, 1.62], [3.96, 5.77, 4.29], [0.87, 10.36, 11.45], [7.22, 7.26, 9.51], [4.16, 1.9, 1.78], [0.12, 10.2, 9.01], [11.51, 0.73, 7.6], [9.58, 11.15, 0.3], [9.46, 7.18, 7.85], [9.41, 2.07, 6.5], [0.38, 10.14, 6.45], [6.14, 7.12, 0.19], [11.38, 1.15, 11.61], [8.92, 1.91, 10.81], [4.65, 8.65, 1.71], [1.37, 0.18, 4.33], [9.78, 11.26, 6.01], [2.92, 4.15, 6.07], [4.19, 11.09, 0.8]], "Si": [[0.64, 11.08, 7.76], [8.59, 9.94, 11.67], [3.47, 10.77, 7.17], [0.81, 0.12, 0.41], [8.02, 2.25, 5.66], [8.2, 10.76, 8.76], [5.08, 7.07, 1.44], [7.76, 5.2, 6.14], [5.86, 6.75, 10.33], [0.06, 11.58, 3.45], [8.45, 6.42, 8.88], [9.95, 0.71, 7.16], [10.29, 7.27, 11.17], [6.14, 11.58, 6.71], [8.97, 8.38, 6.94], [4.46, 10.18, 2.1], [9.17, 1.17, 3.11], [3.83, 0.95, 0.46], [3.38, 8.14, 8.87], [9.73, 1.06, 0.12], [5.4, 6.48, 4.32], [0.79, 9.33, 10.2], [10.77, 10.05, 5.54], [7.33, 10.32, 2.71], [3.53, 4.21, 4.65], [3.9, 2.28, 3.33], [2.88, 11.32, 4.31], [6.59, 8.95, 5.15]]}}, "density": {"method": "The volume that VASP's r²SCAN+rVV10 gave after the learned potential's quench.", "known_error": "It was 4% from the measured density (root mean square) in 45 oxide glasses and dense films.", "caution": "Some of these results are doubtful; see the notes after them.", "g_per_cm3": 2.13, "notes_on_the_results": {"caution": ["In this cell, 9.1% of the volume lies over 2.2 Å from any atom, where another cell of this glass has 3%. Such holes can put the density, the conductivity and the dielectric constants far under a dense film's."]}}, "thermal_conductivity": {"method": "Calculated by the harmonic theory of Allen and Feldman, in r²SCAN+rVV10 without spin, by our plane-wave PAW DFT code. That relaxed the cell's atoms again at its volume, to 0.003 eV/Å, and found its force constants by perturbation theory, at 500 eV and Γ. They were interpolated to 4×4×4 wavevectors, with the long-ranged forces of the Born charges. A mode's diffusivity sums its couplings to the others by the heat flux, and we gave that sum's delta function a Gaussian's standard deviation of 1.4 meV, which is four spacings of the lower half of the modes. The modes have Bose–Einstein statistics, and the structure is frozen at every temperature. Anharmonicity, the long free paths of sound waves, any electrons' heat and a film's interfaces are left out.", "known_error": "It usually reads low, and it failed its check on films. For about 55 bulk oxide glasses at room temperature, it gave a median 0.8 of the measured value, and 0.65 to 1.1 for eight in ten. About a quarter of those were measured as diffusivities, which we multiplied by our own heat capacities. For 19 oxide and nitride films the median was 0.8 too, but that range was 0.5 to 1.6, and it predicted the changes between one laboratory's films no better than assuming none. In–Zn and In–Ga–Zn oxides read 0.45 to 0.75, and no oxide of Hf or Zr could be checked. Other temperatures are nearly unchecked, and the cold values can be much lower still, as Si₃N₄'s was at 100 K.", "at_300_k_w_per_m_k": 0.662, "along_x_y_and_z_at_300_k_w_per_m_k": [0.648, 0.582, 0.757], "by_temperature_w_per_m_k": {"100 K": 0.349, "150 K": 0.47, "200 K": 0.555, "250 K": 0.616, "300 K": 0.662, "400 K": 0.726, "500 K": 0.767, "600 K": 0.794}}, "dielectric_response": {"method": "Perturbation theory in r²SCAN+rVV10 by our DFT code, on a shifted 2×2×2 mesh, with the ions' part from the harmonic modes at Γ. One soft mode can dominate that part in a cell.", "known_error": "These weren't themselves checked against measurements. In 356 oxide cells both constants were a median 2% above those of a method in VASP, whose static constant erred by about 25% against measured oxides. That one was 1.6 to 1.8 times too high for five of nine films with much La or Zr, and only 0.4 to 0.6 of the four highest measured constants, those of Nb₂O₅, SrTa₂O₆, LaLuO₃ and a bismuth borate.", "electronic_dielectric_constant": 2.09, "static_dielectric_constant": 4.9, "mean_born_charges_e": {"K": 1.16, "O": -1.58, "Si": 3.06}}, "run_times": ["r²SCAN+rVV10 relaxation, perturbation theory with a field and Allen–Feldman sums in our DFT code (96 atoms): 540 s on 16 vCPUs (AMD EPYC)."]}